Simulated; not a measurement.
{"material": "amorphous SiO₂/largely crystalline HfO₂ with an oxide layer of 75% Te and 25% Sr", "family": "dipole layers between amorphous silica and largely crystalline hafnia", "design": {"dopant": "Sr", "codopant": "Te", "share": 75}, "added_cations_1e14_per_cm2": {"Sr": 1.81, "Te": 5.44}, "method": "Learned potentials made this structure. NEP89 quenched the two films, and PET-MAD relaxed them, and then, with every mass set to 25 u, melted the middle of the stack at 5000 K, held it at 3200 K for 4.5 ps, cooled it to 1400 K in 9 ps and then to 100 K, and relaxed it. r²SCAN at 500 eV (PAW, Γ point, dipole correction) then relaxed it for up to 12 steps, towards 0.12 eV/Å. Atoms tagged 0 stayed where the potentials put them, and those tagged 2 moved as one body. The undoped stacks' and crystalline oxides' values were calculated beforehand in the DFT code, with the same PAW files. A threshold shift is the vacuum step of a blank, which is the same stack with a layer of HfO₂, less this stack's.", "check_against_measurements": "This method missed its check: for six elements, differences between mean shifts were 0.32 V off, where 0.25 was allowed and predicting no change gives 0.44. That supports a large change's direction, and not its size. The other quantities are unchecked. Measured with Sr alone, in other stacks: the most negative of five caps of unknown dose (Kirsch et al., Applied Physics Letters, 2008), whose shifts were 0.25 to 0.6 V in size (Sivasubramani et al., VLSI Symposium 2007). No measured shift was compared for Te.", "limits": "There is no silicon channel, gate metal or fixed charge, and the layer was put at the interface by hand. The potentials have no explicit long-range electrostatics. PET-MAD's energies favour large dipoles more than r²SCAN's do, so it probably exaggerates differences between layers. The slab's free faces can set its gap. The melt's height is fixed by an assumed volume for each oxide, which the added thickness mostly repeats.", "note": "This is one small glass. Its step scatters from glass to glass by 0.6 to 1.2 V, depending on the layer, so only the mean of many is a prediction. A state's shares are as the DFT code divides it among the atoms, and another division would give other shares.", "zero_of_the_shifts": "The blank only adds HfO₂ to HfO₂, which should shift nothing, yet its vacuum step lies 0.26 ± 0.05 V from that of the stack with no layer, for an unknown cause. So the zero of these shifts is unsure by about that much, and those from the blank were mostly more negative than the measured ones.", "threshold_shift_of_all_cells_V": {"mean": -0.873, "standard_error": 0.079, "cells": 127, "mean_from_the_stack_with_no_layer": -0.61}, "r2SCAN": {"vacuum_step_hafnia_less_silica_eV": 0.284, "slab_gap_eV": 2.649, "highest_filled_state_shares": {"Si": 0.0, "O": 0.77, "Hf": 0.04, "Te": 0.18, "Sr": 0.0}, "lowest_empty_state_shares": {"Si": 0.03, "O": 0.46, "Hf": 0.02, "Te": 0.48, "Sr": 0.0}, "threshold_shift_V": -2.068, "largest_force_left_eV_per_angstrom": 0.066, "dopants": {"Sr": {"effective_coordination_number": 5.58, "oxygen_bond_angstrom": 2.573, "share_of_its_oxygens_on_Si": 0.18, "share_of_its_oxygens_on_Hf": 0.73}, "Te": {"effective_coordination_number": 3.15, "oxygen_bond_angstrom": 1.909, "share_of_its_oxygens_on_Si": 0.17, "share_of_its_oxygens_on_Hf": 0.67}}, "Si_O_Si_bridges": 45, "oxygens_on_one_Si": 6, "O_O_bonds": 0}, "structure_from_the_learned_potentials": {"cell_angstrom": [10.5, 10.5, 30.0], "elements": "Si Si Si O O Si O Si O O O O O Si O Si O Si O O O Si O O Si O O O O O Si Si Si O Si Si O Si O O O O Si O Si O O O O O Si Si O O O Si Si O O O Si O O Si O O O O O O O O O O Hf O Hf Hf Hf O O Hf O O O O O O Hf Hf O Hf Hf O O Hf Hf O O Hf Hf Hf O O O Hf O Hf O Hf Hf O O O O O Hf O O Hf O O O O O O O O O O Hf O O O O O Hf O O Hf O O O Hf O O O Te O Sr O Te Te Sr O O Te O O O Te O O Te O O", "tags": "0111111110000101010111011111001000110011111001111100000000010000100101112111222211211221122121221212212121112212111211221111212112112221212222211111111111111111111111", "positions_angstrom": [[6.223, 4.49, 6.643], [5.935, 4.598, 9.681], [9.277, 1.616, 10.694], [2.42, 3.14, 14.607], [10.182, 8.75, 11.243], [1.116, 5.457, 11.256], [0.707, 4.977, 9.754], [10.255, 7.846, 12.59], [10.494, 6.299, 12.106], [4.187, 0.811, 5.992], [7.568, 8.087, 6.094], [6.368, 3.982, 8.171], [7.666, 4.291, 5.895], [4.704, 7.45, 13.508], [9.73, 7.758, 7.575], [5.272, 2.18, 11.5], [4.166, 2.169, 8.187], [7.674, 1.211, 13.231], [9.373, 4.705, 7.829], [8.998, 1.624, 12.329], [4.084, 2.83, 12.413], [2.29, 9.468, 13.032], [4.89, 8.663, 6.448], [2.081, 9.828, 11.425], [7.5, 8.566, 14.089], [6.699, 6.01, 10.205], [7.737, 10.219, 13.898], [1.033, 9.896, 17.38], [3.679, 10.112, 8.286], [10.27, 10.38, 7.303], [7.246, 10.218, 9.518], [9.988, 9.17, 8.317], [6.169, 7.696, 6.903], [6.127, 0.39, 8.468], [6.178, 7.612, 10.06], [3.925, 6.262, 10.968], [9.416, 6.224, 5.546], [9.2, 7.764, 6.04], [9.573, 3.056, 10.016], [1.615, 4.255, 12.207], [3.645, 8.611, 13.118], [0.063, 0.664, 10.377], [0.784, 9.696, 10.484], [8.571, 9.499, 8.994], [10.389, 3.931, 8.842], [4.606, 7.618, 10.413], [7.851, 1.052, 10.199], [6.116, 3.352, 10.733], [2.336, 6.484, 10.983], [10.486, 1.379, 15.988], [9.216, 4.729, 6.199], [3.746, 9.859, 6.666], [6.428, 7.874, 8.527], [5.076, 3.48, 6.038], [2.205, 9.547, 6.125], [0.645, 10.102, 5.97], [0.906, 2.618, 6.3], [0.977, 9.071, 8.937], [0.717, 1.18, 5.498], [4.362, 5.044, 9.954], [3.995, 2.358, 6.566], [5.842, 6.102, 6.605], [2.51, 2.918, 6.174], [4.596, 0.791, 8.949], [4.549, 1.09, 10.525], [0.59, 2.769, 7.92], [10.373, 3.712, 5.623], [6.406, 6.532, 18.554], [10.183, 8.895, 5.274], [6.211, 8.04, 13.232], [6.273, 1.34, 12.439], [4.458, 6.152, 12.51], [9.836, 4.598, 22.903], [6.515, 0.808, 19.062], [5.66, 7.131, 16.735], [0.837, 8.346, 20.424], [1.087, 0.463, 23.196], [6.336, 8.371, 24.293], [2.832, 3.124, 24.296], [6.336, 9.845, 22.904], [4.653, 3.321, 20.841], [9.751, 2.045, 20.593], [6.335, 1.872, 22.711], [9.908, 0.325, 19.449], [10.041, 5.802, 18.888], [4.584, 1.828, 24.668], [1.085, 1.833, 24.669], [4.576, 0.714, 20.949], [6.379, 2.175, 20.588], [9.835, 3.126, 24.296], [2.837, 9.848, 22.91], [9.706, 7.088, 20.593], [6.332, 3.123, 24.295], [8.877, 7.907, 13.446], [1.085, 7.081, 24.669], [9.838, 8.375, 24.297], [4.735, 10.158, 18.851], [2.836, 1.875, 22.71], [2.352, 0.307, 13.922], [4.585, 0.461, 23.195], [4.583, 5.709, 23.189], [8.023, 9.928, 19.453], [6.338, 7.121, 22.706], [4.576, 6.498, 21.001], [8.081, 1.828, 24.667], [1.34, 10.03, 19.461], [6.75, 5.051, 15.339], [3.009, 2.108, 20.591], [8.086, 7.078, 24.662], [1.084, 5.714, 23.193], [6.505, 7.181, 20.534], [1.081, 4.275, 24.722], [8.088, 3.134, 20.601], [9.454, 4.34, 15.234], [2.583, 6.008, 18.985], [4.584, 4.269, 24.717], [1.109, 4.449, 19.186], [1.011, 5.87, 21.038], [9.841, 1.877, 22.712], [2.836, 8.373, 24.295], [4.96, 1.039, 17.028], [2.989, 3.49, 18.831], [8.498, 10.242, 17.301], [8.039, 0.677, 21.109], [8.084, 4.27, 24.718], [8.062, 5.935, 21.053], [9.838, 9.848, 22.909], [2.874, 0.849, 18.884], [1.326, 0.669, 21.099], [6.334, 4.595, 22.903], [2.65, 7.236, 20.589], [3.192, 8.927, 19.675], [4.587, 7.076, 24.662], [2.834, 7.124, 22.709], [9.846, 7.127, 22.71], [1.147, 3.146, 20.713], [8.084, 5.71, 23.191], [8.241, 8.47, 20.89], [2.832, 4.597, 22.907], [8.085, 0.459, 23.196], [4.587, 9.518, 24.72], [8.084, 9.52, 24.721], [1.088, 9.523, 24.726], [9.796, 3.028, 16.836], [1.022, 8.457, 13.44], [7.254, 8.051, 15.603], [5.768, 3.29, 18.56], [9.209, 6.651, 17.355], [0.958, 4.164, 17.086], [2.284, 5.685, 15.807], [4.827, 8.739, 17.376], [4.434, 4.83, 18.987], [7.936, 4.366, 14.135], [2.557, 1.301, 16.365], [10.076, 2.99, 18.786], [6.713, 9.078, 10.613], [5.986, 2.634, 16.778], [0.195, 7.225, 16.421], [4.41, 5.377, 17.091], [6.098, 8.969, 19.759], [2.232, 2.491, 12.904], [7.838, 2.54, 17.074], [9.048, 8.05, 18.637], [9.999, 9.989, 16.266], [7.612, 2.404, 14.363], [4.445, 6.991, 15.014]]}, "structure_after_r2SCAN": {"cell_angstrom": [10.5, 10.5, 30.0], "elements": "Si Si Si O O Si O Si O O O O O Si O Si O Si O O O Si O O Si O O O O O Si Si Si O Si Si O Si O O O O Si O Si O O O O O Si Si O O O Si Si O O O Si O O Si O O O O O O O O O O Hf O Hf Hf Hf O O Hf O O O O O O Hf Hf O Hf Hf O O Hf Hf O O Hf Hf Hf O O O Hf O Hf O Hf Hf O O O O O Hf O O Hf O O O O O O O O O O Hf O O O O O Hf O O Hf O O O Hf O O O Te O Sr O Te Te Sr O O Te O O O Te O O Te O O", "tags": "0111111110000101010111011111001000110011111001111100000000010000100101112111222211211221122121221212212121112212111211221111212112112221212222211111111111111111111111", "positions_angstrom": [[6.223, 4.49, 6.643], [5.98, 4.598, 9.688], [9.338, 1.6, 10.654], [2.572, 3.083, 14.55], [10.271, 8.762, 11.234], [1.186, 5.404, 11.231], [0.743, 4.971, 9.718], [10.403, 7.825, 12.55], [10.578, 6.272, 12.064], [4.187, 0.811, 5.992], [7.568, 8.087, 6.094], [6.368, 3.982, 8.171], [7.666, 4.291, 5.895], [4.878, 7.405, 13.46], [9.73, 7.758, 7.575], [5.351, 2.167, 11.49], [4.166, 2.169, 8.187], [7.773, 1.177, 13.181], [9.373, 4.705, 7.829], [9.096, 1.562, 12.276], [4.174, 2.813, 12.403], [2.468, 9.426, 12.944], [4.89, 8.663, 6.448], [2.198, 9.806, 11.347], [7.656, 8.536, 14.02], [6.745, 6.012, 10.201], [7.842, 10.188, 13.832], [1.458, 9.74, 17.212], [3.679, 10.112, 8.286], [10.27, 10.38, 7.303], [7.254, 10.233, 9.514], [9.988, 9.17, 8.317], [6.169, 7.696, 6.903], [6.127, 0.39, 8.468], [6.212, 7.616, 10.066], [3.988, 6.238, 10.956], [9.416, 6.224, 5.546], [9.2, 7.764, 6.04], [9.594, 3.064, 10.013], [1.663, 4.173, 12.144], [3.822, 8.572, 13.058], [0.14, 0.674, 10.328], [0.858, 9.707, 10.469], [8.571, 9.499, 8.994], [10.389, 3.931, 8.842], [4.638, 7.604, 10.389], [7.904, 1.071, 10.138], [6.186, 3.344, 10.719], [2.403, 6.437, 10.975], [10.874, 1.252, 15.908], [9.216, 4.729, 6.199], [3.746, 9.859, 6.666], [6.428, 7.874, 8.527], [5.076, 3.48, 6.038], [2.205, 9.547, 6.125], [0.645, 10.102, 5.97], [0.906, 2.618, 6.3], [0.977, 9.071, 8.937], [0.717, 1.18, 5.498], [4.408, 5.024, 9.929], [3.995, 2.358, 6.566], [5.842, 6.102, 6.605], [2.51, 2.918, 6.174], [4.596, 0.791, 8.949], [4.591, 1.092, 10.519], [0.59, 2.769, 7.92], [10.373, 3.712, 5.623], [6.877, 6.405, 18.387], [10.183, 8.895, 5.274], [6.385, 7.976, 13.146], [6.368, 1.309, 12.391], [4.58, 6.111, 12.467], [10.276, 4.385, 22.759], [6.938, 0.627, 18.901], [6.026, 6.956, 16.625], [1.276, 8.15, 20.303], [1.528, 0.25, 23.052], [6.776, 8.159, 24.149], [3.272, 2.912, 24.151], [6.776, 9.632, 22.76], [5.053, 3.092, 20.711], [10.153, 1.857, 20.461], [6.776, 1.66, 22.566], [10.342, 0.166, 19.287], [10.463, 5.656, 18.722], [5.024, 1.615, 24.524], [1.526, 1.62, 24.524], [5.008, 0.492, 20.8], [6.79, 1.97, 20.462], [10.276, 2.914, 24.151], [3.278, 9.635, 22.766], [10.14, 6.914, 20.466], [6.773, 2.911, 24.151], [9.04, 7.894, 13.403], [1.526, 6.868, 24.525], [10.279, 8.163, 24.153], [5.148, 9.961, 18.74], [3.276, 1.663, 22.566], [2.552, 0.284, 13.809], [5.026, 0.248, 23.051], [5.024, 5.497, 23.044], [8.448, 9.753, 19.296], [6.779, 6.909, 22.562], [5.012, 6.315, 20.842], [8.522, 1.616, 24.522], [1.756, 9.824, 19.321], [7.11, 5.054, 15.266], [3.424, 1.897, 20.469], [8.527, 6.866, 24.518], [1.525, 5.502, 23.048], [6.939, 6.997, 20.393], [1.522, 4.062, 24.578], [8.49, 2.939, 20.485], [9.753, 4.183, 15.114], [3.014, 5.819, 18.824], [5.025, 4.057, 24.572], [1.509, 4.273, 19.078], [1.447, 5.654, 20.873], [10.282, 1.665, 22.568], [3.277, 8.161, 24.151], [5.363, 0.844, 16.866], [3.393, 3.293, 18.676], [8.913, 10.073, 17.145], [8.472, 0.48, 20.955], [8.524, 4.058, 24.574], [8.504, 5.752, 20.894], [10.278, 9.635, 22.764], [3.287, 0.655, 18.747], [1.763, 0.447, 20.954], [6.775, 4.382, 22.759], [3.093, 7.042, 20.45], [3.608, 8.737, 19.555], [5.028, 6.864, 24.518], [3.275, 6.912, 22.564], [10.287, 6.914, 22.565], [1.569, 2.932, 20.565], [8.525, 5.497, 23.047], [8.679, 8.283, 20.73], [3.273, 4.385, 22.763], [8.526, 0.247, 23.051], [5.028, 9.305, 24.576], [8.525, 9.307, 24.577], [1.528, 9.311, 24.581], [10.159, 2.898, 16.736], [1.207, 8.413, 13.349], [7.48, 7.993, 15.516], [6.174, 3.092, 18.434], [9.614, 6.524, 17.232], [1.332, 4.003, 16.967], [2.628, 5.595, 15.768], [5.168, 8.529, 17.299], [4.826, 4.622, 18.821], [8.237, 4.328, 14.047], [2.924, 1.275, 16.336], [10.434, 2.866, 18.675], [6.731, 9.093, 10.603], [6.371, 2.433, 16.671], [0.578, 7.06, 16.25], [4.821, 5.152, 16.953], [6.541, 8.791, 19.624], [2.335, 2.422, 12.879], [8.219, 2.313, 16.91], [9.547, 7.935, 18.472], [10.42, 9.863, 16.125], [7.751, 2.41, 14.258], [4.679, 6.924, 14.959]]}, "run_times": ["melt and quench of 2 cells with the learned potential PET-MAD, 64 runs (166 atoms): 2,461 to 4,590 s each on 4 vCPUs (AMD EPYC, Intel Xeon).", "r²SCAN relaxation, 128 runs (166 atoms): 135 to 1,340 s each on 16 vCPUs (AMD EPYC, Intel Xeon).", "HSE06 single point, 3 runs (166 atoms): 553 to 999 s each on 16 vCPUs (AMD EPYC, Intel Xeon)."]}